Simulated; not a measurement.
{"material": "amorphous SiO₂/largely crystalline HfO₂ with an oxide layer of 50% Ba and 50% Th", "family": "dipole layers between amorphous silica and largely crystalline hafnia", "design": {"dopant": "Ba", "codopant": "Th", "share": 50}, "added_cations_1e14_per_cm2": {"Ba": 3.63, "Th": 3.63}, "method": "Learned potentials made this structure. NEP89 quenched the two films, and PET-MAD relaxed them, and then, with every mass set to 25 u, melted the middle of the stack at 5000 K, held it at 3200 K for 4.5 ps, cooled it to 1400 K in 9 ps and then to 100 K, and relaxed it. r²SCAN at 500 eV (PAW, Γ point, dipole correction) then relaxed it for up to 12 steps, towards 0.12 eV/Å. Atoms tagged 0 stayed where the potentials put them, and those tagged 2 moved as one body. The undoped stacks' and crystalline oxides' values were calculated beforehand in the DFT code, with the same PAW files. A threshold shift is the vacuum step of a blank, which is the same stack with a layer of HfO₂, less this stack's.", "check_against_measurements": "This method missed its check: for six elements, differences between mean shifts were 0.32 V off, where 0.25 was allowed and predicting no change gives 0.44. That supports a large change's direction, and not its size. The other quantities are unchecked. No measured shift was compared for Ba. No measured shift was compared for Th.", "limits": "There is no silicon channel, gate metal or fixed charge, and the layer was put at the interface by hand. The potentials have no explicit long-range electrostatics. PET-MAD's energies favour large dipoles more than r²SCAN's do, so it probably exaggerates differences between layers. The slab's free faces can set its gap. The melt's height is fixed by an assumed volume for each oxide, which the added thickness mostly repeats.", "note": "This is one small glass. Its step scatters from glass to glass by 0.6 to 1.2 V, depending on the layer, so only the mean of many is a prediction. A state's shares are as the DFT code divides it among the atoms, and another division would give other shares.", "zero_of_the_shifts": "The blank only adds HfO₂ to HfO₂, which should shift nothing, yet its vacuum step lies 0.26 ± 0.05 V from that of the stack with no layer, for an unknown cause. So the zero of these shifts is unsure by about that much, and those from the blank were mostly more negative than the measured ones.", "threshold_shift_of_all_cells_V": {"mean": -1.018, "standard_error": 0.074, "cells": 128, "mean_from_the_stack_with_no_layer": -0.753}, "r2SCAN": {"vacuum_step_hafnia_less_silica_eV": -0.42, "slab_gap_eV": 4.4, "highest_filled_state_shares": {"O": 0.94, "Si": 0.0, "Hf": 0.02, "Ba": 0.01, "Th": 0.03}, "lowest_empty_state_shares": {"O": 0.68, "Si": 0.23, "Hf": 0.01, "Ba": 0.05, "Th": 0.03}, "threshold_shift_V": -0.725, "largest_force_left_eV_per_angstrom": 0.385, "dopants": {"Ba": {"effective_coordination_number": 5.15, "oxygen_bond_angstrom": 2.677, "share_of_its_oxygens_on_Si": 0.82, "share_of_its_oxygens_on_Hf": 0.24}, "Th": {"effective_coordination_number": 5.89, "oxygen_bond_angstrom": 2.364, "share_of_its_oxygens_on_Si": 0.33, "share_of_its_oxygens_on_Hf": 0.72}}, "Si_O_Si_bridges": 42, "oxygens_on_one_Si": 12, "O_O_bonds": 0}, "structure_from_the_learned_potentials": {"cell_angstrom": [10.5, 10.5, 30.0], "elements": "O O O O O O O O O Si O O Si Si O Si Si Si O O O O O O O Si O O O O O Si O O O O O O O O O O Si Si Si O Si O O O Si O O O Si Si O O Si Si Si O Si O Si Si O O Si O Si Si O Hf O O Hf Hf Hf O O Hf Hf O O O O Hf O O O O Hf Hf Hf Hf Hf O O O O Hf Hf O O O Hf O Hf O O O Hf Hf O O Hf O O Hf O Hf O O O Hf Hf O O O O O O Hf O O O O O O O O O O Ba O O Ba Ba O O O Th Ba O O O O O Th Th Th O O", "tags": "01101110110101000101001000100111001000011100110111111101000100000100111121112212122111121122111111222112222212221121222222121221111122122212111111111111111111111111", "positions_angstrom": [[2.528, 2.356, 7.939], [3.943, 9.134, 9.29], [9.836, 0.549, 10.651], [9.384, 2.866, 5.666], [0.668, 1.618, 12.78], [10.476, 5.165, 12.359], [6.689, 8.741, 14.535], [5.701, 1.542, 8.324], [4.456, 2.527, 10.977], [2.433, 8.632, 9.684], [9.777, 0.232, 5.936], [2.489, 8.016, 11.155], [1.121, 2.605, 8.713], [7.485, 10.076, 14.181], [4.651, 5.591, 5.396], [5.046, 5.304, 8.551], [5.757, 1.38, 6.711], [10.239, 9.698, 9.833], [10.267, 6.33, 7.752], [7.849, 5.088, 12.169], [6.161, 8.542, 8.054], [0.676, 4.146, 8.556], [5.093, 10.469, 12.424], [8.3, 8.687, 6.384], [2.06, 7.514, 8.537], [2.782, 2.344, 6.32], [4.147, 1.992, 13.623], [6.246, 7.569, 5.611], [6.214, 5.723, 7.519], [9.986, 8.426, 10.729], [1.384, 9.868, 9.559], [9.263, 4.574, 11.504], [2.756, 3.814, 5.632], [6.211, 10.37, 6.237], [8.377, 4.171, 14.572], [10.495, 1.789, 7.872], [9.468, 9.701, 8.39], [2.093, 6.323, 6.227], [4.251, 1.66, 6.098], [6.566, 1.24, 10.584], [1.188, 2.356, 10.3], [6.218, 8.957, 10.604], [6.706, 8.83, 6.557], [8.045, 3.649, 6.253], [4.958, 0.62, 13.939], [6.274, 3.237, 12.877], [3.29, 5.213, 6.215], [10.327, 9.137, 17.126], [8.987, 10.102, 14.831], [4.929, 6.651, 9.531], [4.693, 3.077, 12.518], [5.619, 3.954, 9.341], [7.649, 10.145, 12.509], [9.06, 7.505, 15.41], [1.117, 7.121, 7.266], [7.157, 4.45, 13.561], [1.428, 1.684, 5.672], [7.371, 4.934, 5.424], [9.78, 4.975, 8.518], [0.001, 1.836, 11.359], [6.162, 5.963, 5.913], [6.855, 2.518, 6.276], [9.676, 9.382, 6.82], [8.59, 4.231, 7.693], [10.389, 1.69, 6.24], [5.322, 8.292, 9.385], [3.717, 4.89, 7.745], [0.492, 8.458, 6.574], [6.401, 10.361, 11.452], [9.312, 2.967, 11.372], [5.589, 2.33, 9.762], [9.876, 8.891, 15.584], [3.508, 9.069, 24.604], [4.114, 5.155, 14.921], [10.486, 0.313, 20.922], [6.723, 7.737, 20.241], [1.759, 2.668, 24.173], [1.76, 7.917, 24.171], [3.877, 3.658, 18.355], [7.011, 6.628, 24.54], [3.707, 2.675, 20.33], [3.508, 5.253, 23.073], [5.259, 7.916, 24.172], [1.736, 0.457, 18.929], [6.711, 4.136, 16.897], [4.91, 5.253, 18.801], [7.024, 5.352, 21.0], [0.013, 0.004, 23.073], [9.064, 8.437, 19.644], [10.388, 2.889, 20.267], [0.007, 3.819, 24.597], [5.258, 9.384, 22.784], [1.802, 1.885, 20.355], [5.283, 1.323, 20.266], [5.251, 6.303, 20.419], [0.004, 9.773, 19.075], [8.813, 1.658, 20.547], [5.18, 9.987, 19.149], [0.01, 6.629, 24.54], [3.511, 1.379, 24.546], [1.76, 4.132, 22.782], [7.236, 9.354, 19.08], [3.205, 9.428, 19.358], [8.762, 9.387, 22.78], [1.762, 1.406, 22.592], [8.763, 6.658, 22.586], [8.759, 2.666, 24.166], [0.01, 9.071, 24.597], [0.087, 4.402, 18.598], [7.006, 3.817, 24.593], [5.256, 1.404, 22.586], [7.01, 1.377, 24.537], [8.541, 6.622, 20.455], [1.925, 6.605, 20.445], [5.259, 6.655, 22.588], [7.059, 0.135, 20.899], [5.258, 2.667, 24.167], [8.759, 4.136, 22.778], [8.765, 1.408, 22.584], [0.009, 5.252, 23.071], [1.762, 6.654, 22.588], [7.01, 0.001, 23.071], [8.8, 0.479, 18.877], [3.509, 3.82, 24.599], [3.756, 7.73, 20.219], [7.008, 5.253, 23.071], [3.509, 0.002, 23.077], [0.039, 5.726, 20.803], [5.088, 2.058, 18.287], [6.854, 10.376, 17.259], [4.149, 6.874, 15.899], [3.453, 0.257, 20.938], [1.762, 9.381, 22.78], [8.761, 7.919, 24.168], [9.405, 3.131, 17.56], [3.509, 6.628, 24.543], [0.01, 1.378, 24.543], [5.257, 4.134, 22.777], [3.433, 5.374, 21.022], [7.01, 9.069, 24.597], [7.118, 2.448, 19.806], [8.838, 5.589, 18.783], [3.675, 3.923, 16.351], [1.355, 8.465, 19.817], [2.035, 9.906, 12.966], [0.026, 5.39, 16.695], [0.794, 8.628, 14.816], [8.783, 7.547, 12.633], [0.424, 3.627, 14.72], [3.124, 8.761, 17.451], [2.183, 5.688, 14.694], [6.873, 7.738, 17.585], [5.273, 8.84, 16.43], [2.201, 5.545, 11.198], [4.058, 10.173, 14.838], [3.884, 4.422, 12.862], [1.858, 3.276, 18.714], [6.487, 0.85, 14.552], [1.711, 5.939, 18.559], [8.036, 5.815, 16.618], [7.354, 2.17, 17.453], [1.775, 7.03, 16.464], [9.272, 5.259, 10.015], [6.14, 5.464, 14.31]]}, "structure_after_r2SCAN": {"cell_angstrom": [10.5, 10.5, 30.0], "elements": "O O O O O O O O O Si O O Si Si O Si Si Si O O O O O O O Si O O O O O Si O O O O O O O O O O Si Si Si O Si O O O Si O O O Si Si O O Si Si Si O Si O Si Si O O Si O Si Si O Hf O O Hf Hf Hf O O Hf Hf O O O O Hf O O O O Hf Hf Hf Hf Hf O O O O Hf Hf O O O Hf O Hf O O O Hf Hf O O Hf O O Hf O Hf O O O Hf Hf O O O O O O Hf O O O O O O O O O O Ba O O Ba Ba O O O Th Ba O O O O O Th Th Th O O", "tags": "01101110110101000101001000100111001000011100110111111101000100000100111121112212122111121122111111222112222212221121222222121221111122122212111111111111111111111111", "positions_angstrom": [[2.528, 2.356, 7.939], [3.91, 9.15, 9.222], [9.728, 0.454, 10.631], [9.384, 2.866, 5.666], [0.318, 1.639, 12.725], [9.991, 4.965, 12.471], [6.033, 8.717, 14.194], [5.701, 1.542, 8.324], [4.151, 2.456, 10.715], [2.425, 8.634, 9.682], [9.777, 0.232, 5.936], [2.49, 8.084, 11.166], [1.121, 2.605, 8.713], [6.96, 9.997, 14.079], [4.651, 5.591, 5.396], [5.046, 5.304, 8.551], [5.757, 1.38, 6.711], [10.205, 9.627, 9.834], [10.267, 6.33, 7.752], [7.454, 4.879, 11.822], [6.161, 8.542, 8.054], [0.676, 4.146, 8.556], [4.779, 10.457, 12.152], [8.3, 8.687, 6.384], [2.06, 7.514, 8.537], [2.782, 2.344, 6.32], [3.677, 1.909, 13.361], [6.246, 7.569, 5.611], [6.214, 5.723, 7.519], [9.943, 8.384, 10.788], [1.331, 9.834, 9.564], [8.972, 4.454, 11.382], [2.756, 3.814, 5.632], [6.211, 10.37, 6.237], [7.841, 3.99, 14.311], [10.495, 1.789, 7.872], [9.468, 9.701, 8.39], [2.093, 6.323, 6.227], [4.251, 1.66, 6.098], [6.435, 1.305, 10.581], [1.096, 2.284, 10.284], [6.17, 8.96, 10.552], [6.706, 8.83, 6.557], [8.045, 3.649, 6.253], [4.464, 0.523, 13.65], [5.851, 3.091, 12.646], [3.29, 5.213, 6.215], [9.59, 8.5, 16.829], [8.403, 9.876, 14.819], [4.94, 6.662, 9.509], [4.276, 2.976, 12.269], [5.607, 3.968, 9.348], [7.368, 10.195, 12.474], [8.263, 7.216, 14.879], [1.117, 7.121, 7.266], [6.714, 4.346, 13.227], [1.428, 1.684, 5.672], [7.371, 4.934, 5.424], [9.78, 4.975, 8.518], [-0.187, 1.818, 11.24], [6.162, 5.963, 5.913], [6.855, 2.518, 6.276], [9.676, 9.382, 6.82], [8.59, 4.231, 7.693], [10.389, 1.69, 6.24], [5.266, 8.29, 9.344], [3.717, 4.89, 7.745], [0.492, 8.458, 6.574], [6.19, 10.407, 11.36], [9.101, 2.89, 11.026], [5.472, 2.351, 9.718], [9.194, 8.475, 15.269], [2.578, 8.721, 24.144], [3.802, 4.8, 14.816], [9.599, 0.008, 20.472], [5.787, 7.445, 19.758], [0.828, 2.321, 23.713], [0.829, 7.57, 23.711], [2.741, 3.528, 18.122], [6.08, 6.28, 24.08], [2.652, 2.338, 19.945], [2.578, 4.906, 22.613], [4.329, 7.569, 23.712], [0.816, 0.079, 18.459], [5.432, 3.95, 15.913], [4.087, 4.974, 18.345], [6.104, 5.041, 20.547], [-0.918, -0.344, 22.612], [8.146, 8.202, 19.368], [9.373, 2.578, 19.875], [-0.924, 3.471, 24.137], [4.327, 9.036, 22.324], [0.776, 1.491, 19.912], [4.288, 1.043, 19.811], [4.353, 6.002, 19.976], [-0.895, 9.404, 18.651], [7.823, 1.29, 20.07], [4.259, 9.719, 18.696], [-0.921, 6.282, 24.08], [2.58, 1.031, 24.086], [0.829, 3.785, 22.322], [6.357, 9.109, 18.649], [2.31, 9.096, 18.89], [7.831, 9.04, 22.32], [0.831, 1.058, 22.132], [7.832, 6.311, 22.125], [7.828, 2.319, 23.706], [-0.92, 8.723, 24.137], [-0.9, 4.141, 18.315], [6.076, 3.469, 24.133], [4.325, 1.057, 22.126], [6.08, 1.03, 24.076], [7.578, 6.367, 20.021], [1.046, 6.285, 20.03], [4.328, 6.308, 22.128], [6.139, -0.166, 20.452], [4.327, 2.32, 23.707], [7.828, 3.788, 22.318], [7.834, 1.06, 22.124], [-0.922, 4.905, 22.611], [0.831, 6.307, 22.128], [6.079, -0.347, 22.611], [7.949, 0.148, 18.398], [2.579, 3.472, 24.139], [2.845, 7.411, 19.793], [6.078, 4.905, 22.611], [2.579, -0.346, 22.617], [-0.869, 5.361, 20.261], [4.041, 1.939, 17.89], [5.907, 10.269, 16.903], [3.696, 6.552, 15.633], [2.508, -0.098, 20.482], [0.832, 9.034, 22.32], [7.83, 7.572, 23.708], [8.173, 3.101, 17.232], [2.578, 6.28, 24.083], [-0.921, 1.03, 24.083], [4.326, 3.786, 22.317], [2.547, 5.011, 20.552], [6.079, 8.721, 24.136], [6.129, 2.116, 19.349], [7.876, 5.426, 18.329], [2.615, 3.816, 16.123], [0.469, 8.074, 19.318], [1.348, 9.751, 12.858], [-0.763, 5.174, 16.426], [0.1, 8.246, 14.49], [8.072, 7.456, 12.21], [-0.052, 3.332, 14.647], [2.332, 8.42, 16.977], [1.754, 5.509, 14.335], [6.194, 7.612, 17.131], [4.52, 8.632, 16.014], [1.722, 5.752, 11.63], [3.477, 10.08, 14.458], [3.543, 4.329, 12.684], [0.744, 2.835, 18.253], [5.948, 0.799, 14.389], [1.081, 5.376, 18.232], [7.285, 5.558, 16.142], [6.187, 2.047, 16.976], [1.17, 6.568, 16.126], [9.242, 5.309, 9.996], [5.775, 5.502, 13.859]]}, "run_times": ["melt and quench of 2 cells with the learned potential PET-MAD, 64 runs (164 atoms): 2,105 to 6,146 s each on 4 vCPUs (AMD EPYC, Intel Xeon).", "r²SCAN relaxation, 128 runs (164 atoms): 163 to 2,644 s each on 16 vCPUs (AMD EPYC, Intel Xeon).", "HSE06 single point, 4 runs (164 atoms): 470 to 730 s each on 16 vCPUs (AMD EPYC, Intel Xeon)."]}